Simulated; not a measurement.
{"formula": "ZnS", "space_group": "P6_3mc", "property": "shifts of the vibrations at Γ with pressure", "method": {"name": "harmonic modes at Γ, from force constants by perturbation theory in r²SCAN, in cells with 2% less and more volume, with the shape and atoms relaxed", "program": "The DFT code, with our own scripts for the modes and their slopes", "known_error": "In our tests on 14 insulators without moments, half of 62 measured slopes, all under 10 cm⁻¹ per GPa, were met within 0.4, and nine in ten within 1.1."}, "notes": ["A Grüneisen parameter is −d ln ν/d ln V, and a slope is that times the frequency over the bulk modulus, both at zero pressure and 0 K.", "Under 50 cm⁻¹ neither a Grüneisen parameter nor a slope counts as a value, since a small error in the forces can change them much.", "In our tests, two codes' Grüneisen parameters differed by up to 0.15 for lines above 170 cm⁻¹, and mostly by up to 0.4 for those from 90 to 150, and none under 90 was compared. For a line near 90 cm⁻¹ that pressure softens fast, they were −5.9 and −4.4.", "Polar modes are taken at their transverse frequencies.", "The remaining notes are on the crystal's structure and ground state.", "The gap in r²SCAN is typically 20 to 30% too narrow, by our tests."], "structure": {"cell": {"a": 3.81, "c": 18.689}, "sites": [["Zn", "2a", 0, 0, 0], ["Zn", "2b", "1/3", "2/3", 0.1668], ["Zn", "2b", "1/3", "2/3", 0.8332], ["S", "2a", 0, 0, 0.1251], ["S", "2b", "1/3", "2/3", 0.2916], ["S", "2b", "1/3", "2/3", 0.9581]], "relaxed_in": "r²SCAN", "starting_structure": "a calculated one from the Materials Project"}, "values": {"highest_mode_slope_cm-1_per_GPa": 5.0, "highest_mode_gruneisen_parameter": 1.16, "least_gruneisen_parameter_of_modes_from_50_cm-1": -1.1, "modes": [{"frequency_cm-1": 43, "symmetry": "E2", "allowed_in": "Raman", "gruneisen_parameter": null, "slope_cm-1_per_GPa": null, "kinetic_energy_and_motion": "Zn 70%, S 30%"}, {"frequency_cm-1": 44, "symmetry": "E2", "allowed_in": "Raman", "gruneisen_parameter": null, "slope_cm-1_per_GPa": null, "kinetic_energy_and_motion": "Zn 70%, S 30%"}, {"frequency_cm-1": 66, "symmetry": "E1", "allowed_in": "Raman and infrared", "gruneisen_parameter": -0.9, "slope_cm-1_per_GPa": -0.7, "kinetic_energy_and_motion": "Zn 74%, S 26%"}, {"frequency_cm-1": 67, "symmetry": "E1", "allowed_in": "Raman and infrared", "gruneisen_parameter": -0.8, "slope_cm-1_per_GPa": -0.7, "kinetic_energy_and_motion": "Zn 74%, S 26%"}, {"frequency_cm-1": 72, "symmetry": "E2", "allowed_in": "Raman", "gruneisen_parameter": -1.1, "slope_cm-1_per_GPa": -1.0, "kinetic_energy_and_motion": "Zn 76%, S 24%"}, {"frequency_cm-1": 101, "symmetry": "B1", "allowed_in": "neither Raman nor infrared", "gruneisen_parameter": 1.1, "slope_cm-1_per_GPa": 1.5, "kinetic_energy_and_motion": "Zn 73%, S 27%"}, {"frequency_cm-1": 102, "symmetry": "B1", "allowed_in": "neither Raman nor infrared", "gruneisen_parameter": 1.2, "slope_cm-1_per_GPa": 1.5, "kinetic_energy_and_motion": "Zn 73%, S 27%"}, {"frequency_cm-1": 172, "symmetry": "A1", "allowed_in": "Raman and infrared", "gruneisen_parameter": 1.0, "slope_cm-1_per_GPa": 2.2, "kinetic_energy_and_motion": "Zn 87%"}, {"frequency_cm-1": 173, "symmetry": "A1", "allowed_in": "Raman and infrared", "gruneisen_parameter": 1.0, "slope_cm-1_per_GPa": 2.2, "kinetic_energy_and_motion": "Zn 88%"}, {"frequency_cm-1": 196, "symmetry": "B1", "allowed_in": "neither Raman nor infrared", "gruneisen_parameter": 0.9, "slope_cm-1_per_GPa": 2.2, "kinetic_energy_and_motion": "Zn 97%"}, {"frequency_cm-1": 273, "symmetry": "A1", "allowed_in": "Raman and infrared", "gruneisen_parameter": 1.83, "slope_cm-1_per_GPa": 6.4, "kinetic_energy_and_motion": "S 67%, Zn 33%; stretches Zn–S"}, {"frequency_cm-1": 274, "symmetry": "E1", "allowed_in": "Raman and infrared", "gruneisen_parameter": 1.76, "slope_cm-1_per_GPa": 6.1, "kinetic_energy_and_motion": "S 67%, Zn 33%; stretches Zn–S"}, {"frequency_cm-1": 275, "symmetry": "E2", "allowed_in": "Raman", "gruneisen_parameter": 1.79, "slope_cm-1_per_GPa": 6.3, "kinetic_energy_and_motion": "S 70%, Zn 30%; stretches Zn–S"}, {"frequency_cm-1": 278, "symmetry": "E2", "allowed_in": "Raman", "gruneisen_parameter": 1.77, "slope_cm-1_per_GPa": 6.3, "kinetic_energy_and_motion": "S 70%, Zn 30%; stretches Zn–S"}, {"frequency_cm-1": 281, "symmetry": "E1", "allowed_in": "Raman and infrared", "gruneisen_parameter": 1.82, "slope_cm-1_per_GPa": 6.5, "kinetic_energy_and_motion": "S 74%, Zn 26%; stretches Zn–S"}, {"frequency_cm-1": 285, "symmetry": "E1", "allowed_in": "Raman and infrared", "gruneisen_parameter": 1.8, "slope_cm-1_per_GPa": 6.5, "kinetic_energy_and_motion": "S 74%, Zn 26%; stretches Zn–S"}, {"frequency_cm-1": 287, "symmetry": "E2", "allowed_in": "Raman", "gruneisen_parameter": 1.82, "slope_cm-1_per_GPa": 6.6, "kinetic_energy_and_motion": "S 75%, Zn 25%; stretches Zn–S"}, {"frequency_cm-1": 338, "symmetry": "B1", "allowed_in": "neither Raman nor infrared", "gruneisen_parameter": 1.35, "slope_cm-1_per_GPa": 5.8, "kinetic_energy_and_motion": "S 96%; stretches Zn–S"}, {"frequency_cm-1": 338, "symmetry": "A1", "allowed_in": "Raman and infrared", "gruneisen_parameter": 1.28, "slope_cm-1_per_GPa": 5.5, "kinetic_energy_and_motion": "S 87%; stretches Zn–S"}, {"frequency_cm-1": 339, "symmetry": "A1", "allowed_in": "Raman and infrared", "gruneisen_parameter": 1.29, "slope_cm-1_per_GPa": 5.6, "kinetic_energy_and_motion": "S 88%; stretches Zn–S"}, {"frequency_cm-1": 341, "symmetry": "B1", "allowed_in": "neither Raman nor infrared", "gruneisen_parameter": 1.15, "slope_cm-1_per_GPa": 5.0, "kinetic_energy_and_motion": "S 73%, Zn 27%; stretches Zn–S"}, {"frequency_cm-1": 341, "symmetry": "B1", "allowed_in": "neither Raman nor infrared", "gruneisen_parameter": 1.16, "slope_cm-1_per_GPa": 5.0, "kinetic_energy_and_motion": "S 74%, Zn 26%; stretches Zn–S"}], "bulk_modulus_GPa": 78, "percent_change_of_axes_for_1_percent_of_volume": {"a": 0.34, "c": 0.32}}, "measured": ["Measured on ZnS (β, F-43m): bulk modulus 76.6 GPa.", "Measured on ZnS (phase not stated): bulk modulus 77 GPa.", "Measured on ZnS (sphalerite, F-43m): bulk modulus 76.9 GPa."], "ground_state": {"method": "r²SCAN", "program": "dft", "energy_above_hull_meV_per_atom": 0, "magnetic_order": "none"}, "notes_on_the_results": {"notes": ["A separate calculation of its harmonic spectrum, by frozen waves, found no imaginary mode at its own wavevectors."]}, "run_times": {"this_property": ["r²SCAN relaxation in a fixed cell, 5 runs (12 atoms, 200 k-points): from 8 s (1 step) to 14 s (4 steps) on 16 vCPUs (AMD EPYC), summing to 52 s.", "r²SCAN DFPT Γ-point phonons with their ground state, 3 runs (12 atoms, 98 k-points): 27 to 38 s each on 16 vCPUs (AMD EPYC), summing to 96 s.", "Together these used 39 vCPU-minutes."]}}